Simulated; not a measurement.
{"formula": "Ga2GeBi", "space_group": "I-42d", "property": "electric field gradients and quadrupole couplings", "method": {"name": "r²SCAN+rVV10", "program": "dft", "known_error": "In our tests on 74 crystals, 83 quadrupole couplings of various elements lay typically 10% from the measured ones, and within 25% four times in five, though small ones can be far off."}, "notes": ["The gradients are for atoms at rest. Vzz is the tensor's principal value of largest size. A coupling is the size of eQVzz/h, for the isotope's tabulated quadrupole moment Q (Stone, IAEA, INDC(NDS)-0833, 2021, and for Bi arXiv:2503.19488). The gradients are calculated with harder PAW data than usual, which can change the gradients at elements other than Bi by about a tenth.", "Spin–orbit coupling is left out, which can move the gradients at and beside Bi. In our tests it moved some heavy elements' by next to nothing, and Bi's in Bi₂Se₃ by over half."], "caution": "Some of these results are doubtful; see the notes after them.", "structure": {"cell": {"a": 5.992, "c": 11.919}, "sites": [["Ga", "8d", 0.2074, 0.25, 0.125], ["Ge", "4a", 0, 0, 0], ["Bi", "4b", 0, 0, 0.5]], "relaxed_in": "r²SCAN+rVV10", "starting_structure": "a calculated one from the Alexandria database"}, "values": {"sites": {"Ga": {"Vzz_1e21_V_per_m2": -6.29, "asymmetry": 0.72, "isotope": "69Ga", "quadrupole_coupling_size_MHz": 26.0, "highest_NQR_line_MHz": 14.1}, "Ge": {"Vzz_1e21_V_per_m2": -1.33, "asymmetry": 0.0, "isotope": "73Ge", "quadrupole_coupling_size_MHz": 6.31, "highest_NQR_line_MHz": 1.05}, "Bi": {"Vzz_1e21_V_per_m2": 3.85, "asymmetry": 0.0, "Vzz_axis": "along c", "isotope": "209Bi", "quadrupole_coupling_size_MHz": 39.3, "highest_NQR_line_MHz": 6.54}}}, "ground_state": {"method": "r²SCAN+rVV10", "program": "dft", "energy_above_hull_meV_per_atom": 72, "magnetic_order": "none"}, "notes_on_the_results": {"notes": ["At Bi, a coarser mesh of k-points changes the gradient by 18%.", "By Löwdin's projections, Bi's p orbital along the axis of Vzz holds 1.03 electrons, and the two across it 1.04 each on average. These counts move charge from anions to cations, so they compare only between sites with like neighbours, and to about 0.03 electron. In our tests an imbalance of under 0.2 electron followed the gradient poorly.", "At Ga and Ge, a coarser mesh of k-points may change the gradient by up to a quarter, or by 0.04 × 10²¹ V/m² where it is small.", "The remaining notes are on the crystal's structure and ground state.", "Spin–orbit coupling takes the ground state's density of states at the Fermi level from 0.52 to 0.41 per eV per atom."]}, "run_times": {"this_property": ["r²SCAN+rVV10 single point with electric field gradients, 2 runs (8 atoms, 800 eV cutoff): 61 s (864 k-points) and 91 s (2,025 k-points) on 16 vCPUs (AMD EPYC).", "r²SCAN+rVV10 single point (8 atoms, 432 k-points): 35 s on 4 vCPUs (AMD EPYC).", "Together these used 43 vCPU-minutes."]}}